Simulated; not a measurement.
{"formula": "Zr4WC5", "space_group": "R-3m", "property": "relaxed structure and formation energy", "method": {"name": "r²SCAN", "program": "dft", "known_error": "On alloys and other crystals with few anions or none in our tests, it missed measured formation enthalpies by 0.05 eV per atom and volumes by 1.5% on average. Its competing phases and elements may have used any of our builds. Put on one zero, their energies agreed within 0.13 meV per atom in nine of ten, but about one magnetic run in fifty ended in another state."}, "notes": ["A learned potential took the relaxation's first steps, and DFT finished it. No distortion of lower symmetry was looked for, except any that an order of spins or orbitals brings, so the crystal may be unstable against one.", "The values with spin–orbit coupling rest on a further run, with no atom moved. All the others leave it out.", "The hull is built from a list of measured and predicted phases of these elements, in the same method. Most of those were relaxed by a learned potential and then loosely by DFT, which in a few left the potential's cell as it was.", "In our tests the cohesive energies of 22 transition metals missed by 0.4 eV per atom on average, and a compound carries its elements' errors in proportion.", "The states at the Fermi level are averaged over about 0.1 eV.", "A label such as Zr1 counts that element's sites, in the structure's order.", "The formation energy is relative to ω-Zr (lower in r²SCAN than its usual form), bcc W and graphite.", "Our list of phases has no other structure of this formula, so none was compared.", "The relaxed crystal is itself among the listed phases, one from the Materials Project."], "structure": {"cell": {"a": 3.274, "c": 40.129}, "sites": [["Zr", "6c", 0, 0, 0.2008], ["Zr", "6c", 0, 0, 0.3976], ["W", "3a", 0, 0, 0], ["C", "3b", 0, 0, 0.5], ["C", "6c", 0, 0, 0.098], ["C", "6c", 0, 0, 0.304]], "relaxed_in": "r²SCAN", "before_relaxation": {"source": "a calculated one from the Materials Project", "space_group": "R-3m", "cell": {"a": 3.291, "c": 40.12}, "sites": [["Zr", "6c", 0, 0, 0.2007], ["Zr", "6c", 0, 0, 0.3978], ["W", "3a", 0, 0, 0], ["C", "3b", 0, 0, 0.5], ["C", "6c", 0, 0, 0.0981], ["C", "6c", 0, 0, 0.3044]]}}, "values": {"formation_energy_eV_per_atom": -0.78, "energy_above_hull_meV_per_atom": 57, "cohesive_energy_eV_per_atom": 7.66, "band_gap_eV": 0.0, "states_at_fermi_level_per_eV_per_atom": 0.24, "unenhanced_sommerfeld_coefficient_mJ_per_K2_per_mol_of_atoms": 0.56, "density_g_per_cm3": 8.14, "volume_Å3_per_atom": 12.42, "magnetic_order": "none", "formation_energy_with_spin_orbit_eV_per_atom": -0.773, "band_gap_with_spin_orbit_eV": 0.0, "states_at_fermi_level_with_spin_orbit_per_eV_per_atom": 0.24, "dimensions_of_bonding": 3, "is_polar": false, "nearest_neighbours_Å": {"W–C": 2.23, "Zr–C": 2.33}, "neighbours": {"Zr1": "6 C (3 at 2.33 and 3 at 2.34 Å) and 12 Zr (6 at 3.27 and 6 at 3.33 Å) [ZrC₆ octahedron]", "Zr2": "6 C (3 at 2.33 and 3 at 2.35 Å), 3 W at 3.20 Å and 9 Zr (6 at 3.27 and 3 at 3.33 Å) [ZrC₆ octahedron]", "W": "6 C at 2.23 Å, 6 Zr at 3.20 Å and 6 W at 3.27 Å [WC₆ octahedron, angles 85 to 95°]", "C1": "6 Zr at 2.33 Å", "C2": "6 Zr (3 at 2.33 and 3 at 2.34 Å)", "C3": "3 W at 2.23 Å and 3 Zr at 2.35 Å"}, "lowest_mixture_of_other_formulas": [{"formula": "ZrC", "space_group": "Fm-3m", "share_of_atoms": 0.8, "formation_energy_eV_per_atom": -1.003, "structure_is_from": "the Materials Project"}, {"formula": "WC", "space_group": "P-6m2", "share_of_atoms": 0.2, "formation_energy_eV_per_atom": -0.177, "structure_is_from": "the Materials Project"}], "energy_above_that_mixture_meV_per_atom": 57}, "notes_on_the_results": {"notes": ["Through its 6 C, Zr1 shares edges with 12 Zr, and corners with 6 Zr (Zr–C–Zr 179 to 180°). Through its 6 C, Zr2 shares edges with 9 Zr and 3 W, and corners with 3 Zr (Zr–C–Zr 179°) and 3 W. Through its 6 C, W shares edges with 6 Zr and 6 W, and corners with 6 Zr.", "No lower state came from starting with parallel or opposed spins.", "Its electrons could fill whole bands, but these overlap the next by at least 0.89 eV."]}, "run_times": {"relaxation_and_ground_state": ["The learned potential PET-MAD, first guess at the structure, which DFT may not use (10 atoms): 15 s on 4 vCPUs (AMD EPYC).", "r²SCAN single point, 9 runs (10 atoms): from 7 s (338 k-points, light settings) to 16 s (289 k-points, spin-polarised, light settings) on 4 vCPUs, summing to 99 s.", "r²SCAN single point, 3 runs (20 atoms, spin-polarised, light settings): from 9 s (169 k-points) to 14 s (200 k-points) on 16 vCPUs (AMD EPYC), summing to 35 s.", "r²SCAN relaxation (10 atoms, 361 k-points, 5 steps): 8 s on 16 vCPUs (AMD EPYC).", "r²SCAN single point with band energies (10 atoms, 361 k-points, bands at 165 k-points): 6 s on 16 vCPUs (AMD EPYC).", "r²SCAN single point with density of states (10 atoms, 196 k-points, 1,568-point k-mesh for the density of states): 8 s on 16 vCPUs (AMD EPYC).", "r²SCAN+SOC single point with density of states (10 atoms, 196 k-points, 1,568-point k-mesh for the density of states): 15 s on 16 vCPUs (AMD EPYC).", "Together these used 27 vCPU-minutes."]}}